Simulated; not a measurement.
{"material": "amorphous SiO₂/largely crystalline HfO₂ with an oxide layer of 50% Tc and 50% Y, at 3.6×10¹⁴ cations/cm²", "family": "thinner and thicker dipole layers between amorphous silica and largely crystalline hafnia", "design": {"dopant": "Tc", "codopant": "Y", "share": 50, "cations": 4}, "added_cations_1e14_per_cm2": {"Tc": 1.81, "Y": 1.81}, "method": "Learned potentials made this structure. NEP89 quenched the two films, and PET-MAD relaxed them, and then, with every mass set to 25 u, melted the middle of the stack at 5000 K, held it at 3200 K for 4.5 ps, cooled it to 1400 K in 9 ps and then to 100 K, and relaxed it. r²SCAN at 500 eV (PAW, Γ point, dipole correction) then relaxed it for up to 12 steps, towards 0.12 eV/Å. Atoms tagged 0 stayed where the potentials put them, and those tagged 2 moved as one body. The undoped stacks' and crystalline oxides' values were calculated beforehand in the DFT code, with the same PAW files. A threshold shift is the vacuum step of a blank, which is the same stack with a layer of HfO₂, less this stack's. In trials with Tc alone, at eight cations a cell, no chain of bonds joined the silica to the hafnia in 8 of 11 cells. The shift of such a cell is that of two separate faces with the oxide between them, and not of a bonded gate stack. The blank's layer has as many cations as this one. What HSE06 adds to the blank is taken from a blank with eight. No cell was tested for whether bonds still join the silica to the hafnia.", "check_against_measurements": "At this dose the method failed its check. With La, Al and Y, mean shifts from the blank were 0.165 V off, where predicting no shift gives 0.166, though the three came out in the measured order. From the stack with no layer, which wasn't the check's zero, they were 0.05 V off. The measured values were interpolated or scaled from other doses, and the other elements and quantities are unchecked at this one. No measured shift was compared for Tc. Measured with Y alone, in other stacks: −0.14 V for 0.1 nm of its oxide, and −0.22 V for 0.7 nm (Zheng et al., IEEE Transactions on Electron Devices, 2022).", "limits": "There is no silicon channel, gate metal or fixed charge, and the layer was put at the interface by hand. The potentials have no explicit long-range electrostatics. PET-MAD's energies favour large dipoles more than r²SCAN's do, so it probably exaggerates differences between layers. The slab's free faces can set its gap. The melt's height is fixed by an assumed volume for each oxide, which the added thickness mostly repeats.", "note": "This is one small glass. Its step scatters from glass to glass by 0.6 to 1.2 V, depending on the layer, so only the mean of many is a prediction. A state's shares are as the DFT code divides it among the atoms, and another division would give other shares.", "zero_of_the_shifts": "The blank only adds HfO₂ to HfO₂, which should shift nothing, yet its vacuum step lies 0.21 ± 0.05 V from that of the stack with no layer, for an unknown cause. So the zero of these shifts is unsure by about that much, and those from the blank were mostly more negative than the measured ones.", "threshold_shift_of_all_cells_V": {"mean": -0.266, "standard_error": 0.083, "cells": 114, "mean_from_the_stack_with_no_layer": -0.044}, "left_out_of_the_mean_because": "the gap was under 0.2 eV", "r2SCAN": {"vacuum_step_hafnia_less_silica_eV": -2.58, "slab_gap_eV": 0.007, "highest_filled_state_shares": {"Si": 0.04, "O": 0.96, "Hf": 0.0, "Y": 0.0, "Tc": 0.0}, "lowest_empty_state_shares": {"Si": 0.0, "O": 0.41, "Hf": 0.04, "Y": 0.0, "Tc": 0.55}, "threshold_shift_V": 1.513, "largest_force_left_eV_per_angstrom": 0.116, "dopants": {"Tc": {"effective_coordination_number": 3.88, "oxygen_bond_angstrom": 1.787, "share_of_its_oxygens_on_Si": 0.0, "share_of_its_oxygens_on_Hf": 0.67}, "Y": {"effective_coordination_number": 4.56, "oxygen_bond_angstrom": 2.249, "share_of_its_oxygens_on_Si": 0.5, "share_of_its_oxygens_on_Hf": 0.8}}, "Si_O_Si_bridges": 43, "oxygens_on_one_Si": 10, "O_O_bonds": 0}, "structure_from_the_learned_potentials": {"cell_angstrom": [10.5, 10.5, 29.0], "elements": "Si Si Si O O Si O Si O O O O O Si O Si O Si O O O Si O O Si O O O O O Si Si Si O Si Si O Si O O O O Si O Si O O O O O Si Si O O O Si Si O O O Si O O Si O O O O O O O O Hf O O O Hf O O O O O O O O O O O Hf Hf O O O O Hf O Hf Hf Hf Hf Hf O O O O Hf O Hf O Hf Hf O O O O Hf O O Hf O Hf Hf Hf O O Hf Hf O Hf Hf O O O O Hf O O O O O O O O O Y Tc O Y O O Tc O O O O O O O", "tags": "10000010011110101010001000001111110011000001101000111111111011110110100012221221221222211111122111212121121212221121112221122111221221211122122111111111111111", "positions_angstrom": [[4.168, 6.537, 12.22], [4.351, 6.326, 9.04], [2.448, 8.462, 8.191], [2.838, 4.144, 6.351], [7.627, 9.33, 5.493], [5.653, 1.527, 7.94], [4.83, 0.975, 9.22], [7.677, 0.293, 6.188], [6.146, 0.677, 6.621], [1.257, 5.104, 13.032], [7.634, 5.965, 17.503], [4.07, 6.543, 10.617], [3.052, 7.604, 12.788], [7.079, 5.138, 6.293], [7.74, 7.915, 12.397], [1.261, 4.443, 6.601], [0.543, 2.968, 10.367], [0.442, 7.311, 6.542], [2.446, 0.898, 10.562], [1.574, 8.473, 6.808], [0.241, 3.421, 5.8], [9.214, 2.897, 6.116], [9.276, 5.924, 12.459], [8.537, 1.519, 5.457], [8.112, 7.9, 6.123], [5.745, 7.101, 8.882], [7.882, 7.853, 7.744], [10.353, 6.924, 7.993], [0.33, 5.752, 10.225], [8.167, 2.14, 12.497], [0.221, 7.233, 9.561], [9.092, 1.064, 11.646], [8.654, 7.027, 11.445], [2.471, 4.512, 10.611], [7.291, 6.694, 8.733], [4.309, 4.074, 7.03], [3.51, 6.591, 15.214], [8.036, 9.178, 13.362], [3.362, 9.729, 8.539], [4.557, 2.524, 7.342], [8.149, 4.062, 5.732], [8.451, 0.153, 7.605], [8.473, 1.536, 8.474], [9.717, 7.944, 10.611], [3.192, 0.759, 9.1], [7.405, 5.312, 7.885], [1.472, 8.243, 9.483], [3.285, 7.091, 8.105], [7.002, 2.208, 8.544], [9.685, 7.836, 5.689], [2.951, 7.916, 14.381], [10.221, 5.22, 13.55], [7.836, 6.363, 10.212], [3.81, 4.984, 12.738], [9.682, 3.714, 13.764], [8.282, 2.956, 13.894], [1.394, 1.895, 11.294], [8.861, 1.196, 10.034], [2.295, 1.688, 8.172], [4.376, 4.826, 8.464], [2.444, 4.306, 12.236], [5.519, 6.807, 13.0], [2.241, 2.714, 12.44], [1.074, 4.381, 9.794], [0.984, 4.418, 8.221], [3.864, 9.186, 14.831], [0.178, 1.126, 11.99], [9.368, 2.627, 7.714], [5.138, 4.377, 16.266], [7.318, 6.586, 5.559], [1.026, 5.926, 5.963], [5.529, 4.662, 6.104], [8.946, 4.586, 18.18], [3.806, 6.36, 21.721], [6.293, 1.114, 23.48], [3.806, 9.859, 21.722], [6.496, 2.737, 19.449], [6.335, 6.36, 21.523], [1.088, 6.356, 21.544], [5.162, 4.476, 19.771], [6.292, 4.611, 23.477], [3.493, 1.106, 23.54], [5.152, 1.064, 19.914], [8.733, 8.108, 23.543], [1.047, 4.606, 23.5], [6.293, 8.116, 23.473], [9.062, 2.853, 21.728], [7.55, 3.149, 17.653], [6.533, 9.968, 19.423], [3.766, 8.217, 18.456], [10.424, 10.301, 17.822], [10.331, 4.563, 19.811], [4.727, 6.389, 18.108], [6.335, 9.867, 21.519], [2.344, 6.357, 23.123], [10.221, 5.864, 15.034], [1.132, 6.444, 19.355], [6.388, 2.834, 16.063], [10.18, 1.105, 22.023], [5.648, 9.651, 15.388], [7.586, 9.858, 23.108], [2.35, 4.567, 16.724], [1.089, 9.858, 21.542], [1.469, 7.977, 14.981], [2.815, 2.311, 18.561], [2.344, 2.855, 23.123], [10.134, 2.619, 17.772], [10.177, 4.604, 22.026], [5.093, 9.863, 17.748], [7.585, 6.358, 23.11], [2.344, 9.857, 23.124], [9.062, 9.856, 21.726], [7.47, 8.244, 18.814], [10.488, 0.844, 15.44], [6.337, 2.856, 21.52], [1.114, 2.947, 19.4], [2.802, 10.186, 18.512], [6.405, 7.894, 15.959], [7.585, 2.854, 23.109], [3.493, 8.107, 23.54], [4.924, 4.609, 22.004], [3.877, 4.401, 17.968], [6.463, 6.374, 19.237], [1.09, 2.851, 21.541], [3.808, 2.858, 21.724], [1.466, 6.212, 16.039], [1.05, 9.733, 19.492], [2.887, 1.065, 16.243], [4.923, 8.111, 22.002], [4.925, 1.109, 22.003], [5.384, 1.107, 15.942], [1.048, 8.108, 23.5], [8.731, 4.604, 23.541], [8.112, 0.024, 16.8], [10.178, 8.107, 22.025], [7.686, 4.666, 19.708], [0.383, 1.121, 19.96], [5.08, 2.537, 17.879], [1.049, 1.109, 23.5], [8.735, 1.104, 23.542], [8.275, 2.111, 15.324], [9.063, 6.357, 21.731], [3.492, 4.609, 23.538], [5.19, 8.158, 19.918], [5.674, 6.014, 14.922], [9.569, 1.008, 16.799], [10.362, 6.104, 17.688], [8.504, 7.906, 16.695], [8.78, 8.718, 14.722], [2.325, 4.757, 19.395], [3.854, 1.022, 17.559], [8.741, 10.156, 12.3], [7.673, 1.056, 19.417], [10.376, 8.113, 19.858], [6.636, 9.913, 13.776], [6.966, 3.884, 14.316], [2.114, 7.258, 17.689], [2.434, 8.1, 19.924]]}, "structure_after_r2SCAN": {"cell_angstrom": [10.5, 10.5, 29.0], "elements": "Si Si Si O O Si O Si O O O O O Si O Si O Si O O O Si O O Si O O O O O Si Si Si O Si Si O Si O O O O Si O Si O O O O O Si Si O O O Si Si O O O Si O O Si O O O O O O O O Hf O O O Hf O O O O O O O O O O O Hf Hf O O O O Hf O Hf Hf Hf Hf Hf O O O O Hf O Hf O Hf Hf O O O O Hf O O Hf O Hf Hf Hf O O Hf Hf O Hf Hf O O O O Hf O O O O O O O O O Y Tc O Y O O Tc O O O O O O O", "tags": "10000010011110101010001000001111110011000001101000111111111011110110100012221221221222211111122111212121121212221121112221122111221221211122122111111111111111", "positions_angstrom": [[4.065, 6.565, 12.194], [4.351, 6.326, 9.04], [2.448, 8.462, 8.191], [2.838, 4.144, 6.351], [7.627, 9.33, 5.493], [5.653, 1.527, 7.94], [4.868, 0.964, 9.242], [7.677, 0.293, 6.188], [6.146, 0.677, 6.621], [1.2, 5.073, 13.248], [7.384, 5.669, 17.174], [4.064, 6.506, 10.607], [2.84, 7.547, 12.654], [7.079, 5.138, 6.293], [7.635, 7.858, 12.251], [1.261, 4.443, 6.601], [0.558, 2.956, 10.35], [0.442, 7.311, 6.542], [2.427, 0.884, 10.571], [1.574, 8.473, 6.808], [0.241, 3.421, 5.8], [9.214, 2.897, 6.116], [9.269, 5.898, 12.338], [8.537, 1.519, 5.457], [8.112, 7.9, 6.123], [5.745, 7.101, 8.882], [7.882, 7.853, 7.744], [10.353, 6.924, 7.993], [0.313, 5.768, 10.218], [8.102, 2.061, 12.339], [0.221, 7.244, 9.544], [9.095, 0.99, 11.583], [8.634, 7.014, 11.361], [2.392, 4.563, 10.716], [7.291, 6.694, 8.733], [4.309, 4.074, 7.03], [3.297, 6.553, 15.1], [7.938, 9.118, 13.215], [3.362, 9.729, 8.539], [4.557, 2.524, 7.342], [8.149, 4.062, 5.732], [8.451, 0.153, 7.605], [8.473, 1.536, 8.474], [9.685, 7.959, 10.559], [3.248, 0.737, 9.152], [7.405, 5.312, 7.885], [1.477, 8.249, 9.486], [3.285, 7.091, 8.105], [7.002, 2.208, 8.544], [9.685, 7.836, 5.689], [2.712, 7.864, 14.245], [10.07, 5.173, 13.493], [7.85, 6.281, 10.168], [3.759, 5.01, 12.794], [9.58, 3.653, 13.641], [8.183, 2.874, 13.723], [1.378, 1.892, 11.306], [8.918, 1.138, 9.984], [2.465, 1.798, 8.235], [4.376, 4.826, 8.464], [2.378, 4.318, 12.328], [5.354, 6.945, 13.03], [2.198, 2.717, 12.472], [1.054, 4.395, 9.798], [0.984, 4.418, 8.221], [3.63, 9.122, 14.69], [0.162, 1.117, 11.993], [9.368, 2.627, 7.714], [4.875, 4.094, 15.973], [7.318, 6.586, 5.559], [1.026, 5.926, 5.963], [5.529, 4.662, 6.104], [8.748, 4.355, 17.901], [3.611, 6.115, 21.415], [6.098, 0.869, 23.174], [3.611, 9.615, 21.416], [6.324, 2.482, 19.166], [6.14, 6.116, 21.217], [0.893, 6.111, 21.238], [4.977, 4.248, 19.462], [6.097, 4.366, 23.171], [3.298, 0.861, 23.234], [4.926, 0.798, 19.572], [8.538, 7.863, 23.237], [0.852, 4.362, 23.194], [6.098, 7.872, 23.167], [8.867, 2.608, 21.422], [7.365, 2.909, 17.404], [6.367, 9.69, 19.122], [3.586, 7.966, 18.144], [10.348, 10.155, 17.475], [10.138, 4.3, 19.526], [4.536, 6.146, 17.774], [6.14, 9.622, 21.213], [2.15, 6.112, 22.817], [9.87, 5.841, 14.954], [0.943, 6.202, 19.087], [6.218, 2.626, 15.788], [9.985, 0.86, 21.717], [5.496, 9.444, 15.114], [7.391, 9.613, 22.802], [2.123, 4.377, 16.468], [0.894, 9.613, 21.236], [1.214, 7.853, 14.801], [2.658, 2.104, 18.316], [2.149, 2.611, 22.817], [9.982, 2.402, 17.434], [9.982, 4.36, 21.72], [4.951, 9.638, 17.452], [7.39, 6.113, 22.804], [2.149, 9.612, 22.818], [8.867, 9.611, 21.42], [7.322, 7.978, 18.524], [10.316, 0.634, 15.065], [6.142, 2.611, 21.214], [0.92, 2.724, 19.121], [2.642, 9.936, 18.213], [6.273, 7.722, 15.746], [7.39, 2.609, 22.803], [3.298, 7.862, 23.234], [4.729, 4.365, 21.698], [3.676, 4.158, 17.683], [6.27, 6.13, 18.934], [0.895, 2.606, 21.235], [3.613, 2.614, 21.418], [1.27, 6.041, 15.785], [0.882, 9.478, 19.199], [2.833, 0.921, 16.009], [4.728, 7.866, 21.696], [4.73, 0.865, 21.697], [5.304, 0.891, 15.63], [0.854, 7.864, 23.194], [8.536, 4.359, 23.235], [7.97, -0.076, 16.552], [9.983, 7.863, 21.719], [7.512, 4.462, 19.433], [0.205, 0.876, 19.637], [4.932, 2.301, 17.6], [0.854, 0.864, 23.194], [8.54, 0.859, 23.236], [8.18, 1.983, 15.118], [8.868, 6.112, 21.425], [3.297, 4.364, 23.232], [5.012, 7.91, 19.596], [5.443, 5.859, 14.835], [9.45, 0.815, 16.464], [10.137, 5.898, 17.472], [8.405, 7.546, 16.38], [8.649, 8.638, 14.573], [2.131, 4.522, 19.114], [3.708, 0.795, 17.394], [8.756, 10.082, 12.231], [7.472, 0.805, 19.19], [10.199, 7.898, 19.554], [6.526, 9.85, 13.555], [6.851, 3.766, 14.122], [1.874, 7.07, 17.434], [2.28, 7.854, 19.642]]}, "run_times": ["melt and quench of 2 cells with the learned potential PET-MAD, 64 runs (158 atoms): 2,080 to 5,128 s each on 4 vCPUs (AMD EPYC, Intel Xeon).", "r²SCAN relaxation, 128 runs (158 atoms): 125 to 677 s each on 16 vCPUs (AMD EPYC, Intel Xeon).", "HSE06 single point, 3 runs (158 atoms): 720 to 1,061 s each on 16 vCPUs (AMD EPYC)."]}